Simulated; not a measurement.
{"formula": "InTaO4", "space_group": "P2/c", "property": "the gap in a hybrid that is tuned to an exact condition in this crystal", "method": {"name": "an optimally tuned hybrid, starting from the crystal as relaxed in r²SCAN", "program": "Our DFT code; Quantum ESPRESSO 7.5 and the patched development version 8.0dev_s227 for the tuning; Wannier90 4.0.3", "run_in": "an optimally tuned hybrid with spin–orbit coupling", "in_general": "It is a PBE-based variant of Wing et al.'s hybrid (arXiv:2012.03278). Exact exchange has a share 1/ε∞ at long range. At short range it is tuned until removing an electron from a valence Wannier function costs its level's depth. Elements beyond Ni bring spin–orbit coupling. On 16 simple solids' measured cells, ours missed measured gaps by 0.13 eV on average, 0.4 at worst, allowing for omitted zero-point motion. Quantum ESPRESSO gives the energies, Wannier90 the function, pydefect the images' term and our DFT code the bands. Our own scripts find the share and the function's level and spread, and take spin–orbit coupling and off-mesh edges from a simpler hybrid.", "caveats": ["With r²SCAN's permittivity in place of a hybrid's, this version's gaps lay 0.1 eV under the published method's on average in 16 solids, and 0.3 eV under at most."]}, "notes": ["The crystal as relaxed in r²SCAN was calculated, with no atom moved, in a hybrid based on PBE whose share of exact exchange changes smoothly with the distance between electrons, from one value to another, and is half-way at 1.3 Å. That distance, set by a range parameter of 0.2 per bohr, is held fixed. Quantum ESPRESSO and Wannier90 tuned the share, and our DFT code gave the bands.", "The share at short range was tuned on a Wannier function of the topmost isolated valence bands (12 per formula unit), the one whose mean level was highest in a first trial. Its centre is at O, and its spread is 1.10 Å².", "None of the solids behind this hybrid's stated error has an element beyond Ba, so its error here may be larger."], "structure": {"cell": {"a": 4.843, "b": 5.799, "c": 5.168, "beta": 91.31}, "sites": [["In", "2e", 0, 0.1772, 0.25], ["Ta", "2f", 0.5, 0.6733, 0.25], ["O", "4g", 0.2404, 0.1202, 0.5994], ["O", "4g", 0.2856, 0.3969, 0.0633]], "relaxed_in": "r²SCAN", "starting_structure": "a measured one from the Crystallography Open Database"}, "values": {"band_gap_by_the_optimally_tuned_hybrid_in_eV": 5.88, "excess_of_the_least_direct_gap_over_the_band_gap_by_the_optimally_tuned_hybrid_in_eV": 0.18, "tuned_share_of_exact_exchange_at_short_range_in_%": 23.8, "spread_of_the_Wannier_function_that_it's_tuned_on_in_Å²": 1.1}, "notes_on_the_results": {"notes": ["At long range the share is 22.2%, the inverse of the electronic permittivity, which by perturbation theory in r²SCAN is 4.50, the mean of the principal values 4.35, 4.45 and 4.69.", "In exact theory, taking an electron out of the highest filled level costs just that level's depth. A solid's bands are too spread out to show whether a hybrid obeys this, so it is asked of the function. In a cell of 48 atoms, with 0.55 eV added for the hole's periodic images, taking the electron out cost 0.03 eV more than the depth at a share of 23%, and 0.22 eV less than the depth at a share of 29%. A straight line through those gives the tuned share, 23.8%. An error of a tenth in the images' term would move that by 1.3 points.", "Band gap in the tuned hybrid, with spin–orbit coupling: 5.88 eV, indirect, from a point near k = (0.33, 0, −0.26) to a point near k = (0.14, 0, 0.46). The least direct gap is 6.07 eV, at a point near k = (0.09, 0, 0.4). Without the coupling the band gap is 5.89 eV. Here k is in the reciprocal axes of the conventional cell."]}, "run_times": {"this_calculation": ["Our DFT code, r²SCAN DFPT permittivity and Born charges with their ground state (12 atoms, 72 k-points, 288-point k-mesh for the field's response in a reduced basis): 87 s on 16 vCPUs (Intel Xeon).", "pydefect, image-charge correction: 1 s on 4 vCPUs (AMD EPYC).", "Our DFT code, PBE-based global hybrid single point with band energies (12 atoms, 36 k-points, bands at 13 k-points): 40 s on 16 vCPUs (AMD EPYC).", "Our DFT code, range-separated hybrid single point (12 atoms, 36 k-points): 11 s on 16 vCPUs (AMD EPYC).", "Our DFT code, r²SCAN+SOC single point with band energies (12 atoms, 48 k-points, with a search for the band edges over many further k-points): 2.0 min on 16 vCPUs (AMD EPYC).", "Our DFT code, PBE-based global hybrid+SOC single point with band energies (12 atoms, 36 k-points, bands at 4 k-points): 1.8 min on 16 vCPUs (AMD EPYC)."]}}